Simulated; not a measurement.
{"formula": "Fr2RuF6", "space_group": "P-3m1", "property": "band gap", "method": {"name": "HSE06, without phonons or spin–orbit coupling", "program": "dft", "known_error": "In our one test on a magnet of a 4d or 5d metal HSE06's gap was about 2 eV wider than the measured one, and in 44 magnetic insulators of 3d metals it missed by 0.7 eV on average."}, "notes": ["Whether the gap is direct is judged in the zone of the magnetic cell, which is twice as large as the crystal's primitive cell and folds its bands.", "Spin–orbit coupling, which is left out, may change this gap.", "The remaining notes are on the crystal's structure and ground state.", "Rough estimates, from structures that learned potentials relaxed, put some other structures of this formula higher, and DFT didn't calculate them.", "Nearly all the compounds of Fr from which the hull is built are copies of like elements' compounds, so a missing competing phase is likelier than usual.", "The magnetic orders were compared without spin–orbit coupling, which is strong on Ru, and can change which is lowest.", "r²SCAN can choose the wrong magnetic order, or give one to a crystal that really has none."], "caution": "The crystal's structure or ground state is in some doubt; see the notes after the results.", "values": {"band_gap_eV": 2.48, "gap_type": "direct", "least_direct_gap_eV": 2.48, "band_gap_with_spin_orbit_eV": null}, "structure": {"cell": {"a": 6.352, "c": 5.099}, "sites": [["Fr", "2d", "1/3", "2/3", 0.2948], ["Ru", "1a", 0, 0, 0], ["F", "6i", 0.1453, 0.8547, 0.7872]], "relaxed_in": "r²SCAN", "starting_structure": "a guess, made by putting other elements into another crystal's structure, with its cell estimated from like compounds, by learned potentials and a fit to DFT's volumes"}, "ground_state": {"method": "r²SCAN", "program": "dft", "energy_above_hull_meV_per_atom": 0, "band_gap_eV": 0.67, "band_gap_with_spin_orbit_eV": 0.67, "magnetic_order": "antiferromagnetic", "kind_of_order_is_decided_in_this_method": false}, "notes_on_the_results": {"notes": ["HSE06 with spin–orbit coupling isn't set up here for magnets. The change that the coupling makes in r²SCAN would leave a gap of 2.48 eV, but what it does to this partly filled shell there needn't hold in HSE06.", "The remaining notes are on the crystal's structure and ground state.", "The magnetic order is undecided, since the lowest states are too close to rank with confidence.", "A distortion to a lower symmetry strains the crystal by up to 0.9% and shifts atoms by up to 0.05 Å, which is averaged out in the structure that is given."]}, "run_times": {"this_property": ["HSE06 single point with band energies (18 atoms, 18 k-points, bands at 6 k-points, spin-polarised): 18 s on 32 vCPUs (AMD EPYC)."]}}